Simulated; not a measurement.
{"property": "local vibrational modes of a defect", "host": "bulk 2H-WS₂", "formula": "WS2", "defect": "a vacancy of S paired with an interstitial H", "symbol": "v_S–H_i", "charge": "+1", "space_group_of_the_host": "P6_3/mmc", "series": ["Local modes of an interstitial H paired with another defect, in bulk 2H-WS₂", "Local modes of v_S–H_i in bulk 2H-WS₂, by charge", "Local modes of v_S–H_i(+1) across hosts"], "method": "Every value is calculated by DFT, and not measured, in the plane-wave PAW program VASP 6.6.1, and is in the meta-GGA r²SCAN unless it's under another method's name. The cell has 72 sites, on the measured lattice (Schutte et al., Journal of Solid State Chemistry, 1987, doi:10.1016/0022-4596(87)90057-0), with one mean-value k-point, a cutoff of 500 eV and the PAW files H_GW, S_GW and W_sv_GW. Its charge has a uniform background, and its forces no correction for that. Each run began with a rough one in PBEsol, from neutral atoms, whose mismatch in charge can set off a BRMIX warning there. The form and spin that it starts from were the lowest at this charge in HSE06, in a search of many sites, shapes and spins in our DFT code, on an earlier build, in which this charge is stable for some Fermi levels. That leaves out states whose carrier spreads into the host's bands. Such a search misses a lower form in about 4% of cases. r²SCAN relaxed that start, and moved the light atom (H#1) by ±0.02 Å along three axes. The other force constants began as the perfect supercell's in r²SCAN, with guessed springs for new bonds. Those that a local mode needs were then calculated, by further moves along it, until at least 95% of it lay along calculated moves. That analysis is by our own code. To compare methods, the screened hybrid HSE06 and the GGAs PBEsol and RPBE were each set to relax the defect in that cell, and to move it there along the highest of those modes, up to three (only the highest of a degenerate set), allowing for a small change in their shape. All keep that one lattice. Each method's own would change its values. There is no dispersion term, spin–orbit coupling, temperature or zero-point expansion of the lattice.", "lab_check": "For modes of H, r²SCAN passed a check against 43 measured lines, mostly stretches, in Si, Ge, III–V and II–VI compounds and oxides. Taking the anharmonic fundamental where one is given, it was 3.3% off on average and 12% at worst, and its changes between defects in one host were 15% off, with the right sign in all 61 that were over 3%. Ten of those stretches have only a harmonic value, which was 5% too high on average. With the same anharmonic shifts, HSE06 was about 4% off (mostly too high), PBEsol 6% (mostly too low) and RPBE 3%. Over both H and heavier atoms, 45 isotope shifts were 4.6% off. Most of the measured lines were read in abstracts, reviews and tables, and no mode in a gap of the host's bands was among them.", "known_error": "In 95 defects in oxides, nitrides and other crystals with wide gaps, a cell of about twice this size changed local modes by 0.5% on average and 2.6% at most, but for one that relaxed otherwise. A 2×2×2 k-mesh changed those of about 120 defects by 0.2% on average and 3% at most. Harder PAW files at 950 eV changed 115 defects' modes by 0.5% on average and 7% at most. Moving every atom changed three defects' by at most 0.2%. A mode near a band's edge can count as local in one cell and not in another, and one can be missed if it's weakly localised, above all in a gap, or if it lies mostly on a displaced neighbour. Under 1,000 cm⁻¹ HSE06's values, which come from its forces, are now and then rough. ", "definitions": "A local mode here lies outside the perfect crystal's phonon bands (over 1% above their top, or in a gap and 2.5% clear of them), and has at least 30% of its kinetic energy on the light atoms and their neighbours. The defect's other atoms may have modes of their own, which are given apart, and only where they were calculated and lie over 2% above the bands. The point group is that of the atoms within about 3 Å of the defect, to 0.05 Å. Modes that it makes degenerate are given as one, at their mean, since the cell's shape and its k-points can split them, and can lower the point group too. Wavenumbers are harmonic unless they're called anharmonic, and are for each element's commonest isotope. Whether a mode shows in infrared absorption or Raman scattering isn't calculated. A light atom's force constants and own wavenumbers are with every other atom held, along its three principal axes, and aren't lines of a spectrum. Its quartiles are those of the wavenumbers among which its kinetic energy along that axis is shared once all atoms move. Inside the host's bands these are rough, since they rest mostly on the perfect crystal's force constants, and are no sharp lines. A small v is a vacancy.", "structure_in_r²SCAN": {"shape": "One H lies between the sites, with 3 W at 2.04 to 2.05 Å. A 3-fold site of S is empty, 0.59 Å from the H.", "point_group": "C3v", "atoms_Å": {"H#1": "0.000 0.000 0.000", "W#2": "0.002 1.771 -1.010", "W#3": "-1.535 -0.907 -0.999", "W#4": "1.538 -0.907 -0.997"}, "largest_force_left_eV/Å": 0.006}, "electrons_in_r²SCAN": {"net_spin_μB": 0, "least_gap_within_one_spin_at_the_k_point_eV": 0.61, "energies_of_other_net_spins_above_it_unrelaxed_eV": {"2 μB": 0.61}}, "top_of_the_host's_phonon_bands_in_r²SCAN": "449 cm⁻¹, from the force constants of a perfect cell of 120 sites. Those lack the long-range field of the longest longitudinal optical waves, which may lie higher, or in a gap. Without that field a gap among the optical bands can also close, and a mode in it then isn't listed.", "local_modes": [{"r²SCAN_wavenumber_cm⁻¹": 1108, "degeneracy": 1, "lies": "147% above the host's phonon bands", "shares_of_its_kinetic_energy": {"H#1": 0.99}, "moves_for_a_longest_of_1": {"H#1": "0.00 -0.01 1.00"}, "changes_of_bonds_with_those_moves": {"H#1–W#2": 0.51, "H#1–W#3": 0.49, "H#1–W#4": 0.48}, "direction_of_H#1's_move": "1° from the c axis", "isotopes_in_r²SCAN": [{"change": "D in place of H at H#1", "wavenumber_cm⁻¹": 786, "shift_cm⁻¹": -321.9, "ratio_of_H's_to_D's": 1.41}], "by_method_cm⁻¹": {"r²SCAN": 1108, "HSE06": 1113, "PBEsol": 1070, "RPBE": 1084}, "methods'_range_as_%_of_their_mean": 4.0}, {"r²SCAN_wavenumber_cm⁻¹": 828, "degeneracy": 2, "split_in_this_cell_into_cm⁻¹": [834, 822], "lies": "84% above the host's phonon bands", "shares_of_its_kinetic_energy": {"H#1": 0.99}, "isotopes_in_r²SCAN": [{"change": "D in place of H at H#1", "wavenumber_cm⁻¹": 587, "shift_cm⁻¹": -240.5, "ratio_of_H's_to_D's": 1.409}], "by_method_cm⁻¹": {"r²SCAN": 834, "HSE06": 840, "PBEsol": 827, "RPBE": 823}, "methods'_range_as_%_of_their_mean": 2.1}], "light_atoms_in_r²SCAN": [{"atom": "H#1", "neighbours_Å": {"W#2": 2.039, "W#3": 2.044, "W#4": 2.045}, "principal_axes": [{"axis": "0.00 -0.02 1.00", "force_constant_eV/Å²": 4.53, "own_wavenumber_cm⁻¹": 1105, "quartiles_cm⁻¹": [1110, 1110, 1110]}, {"axis": "0.98 -0.19 0.00", "force_constant_eV/Å²": 2.57, "own_wavenumber_cm⁻¹": 832, "quartiles_cm⁻¹": [830, 830, 830]}, {"axis": "0.19 0.98 0.01", "force_constant_eV/Å²": 2.49, "own_wavenumber_cm⁻¹": 820, "quartiles_cm⁻¹": [820, 820, 820]}], "harmonic_zero_point_energy_saved_by_D_meV": 50}], "bonds_by_method_Å": {"mean from H#1 to W#2, W#3 and W#4": {"r²SCAN": 2.043, "HSE06": 2.046, "PBEsol": 2.043, "RPBE": 2.047}}, "host_crystal": {"primitive_cell_Å": ["3.1530 0.0000 0.0000", "-1.5765 2.7306 0.0000", "0.0000 0.0000 12.3230"], "supercell_matrices": {"72 sites": [[-2, 2, 0], [-4, -2, 0], [1, 0, 1]]}}, "run_times": ["r²SCAN relaxation, force constants and local modes, in VASP, in the small cell (72 atoms): 1,015 s on 16 vCPUs (AMD EPYC).", "HSE06 relaxation and displacements, in VASP, in the small cell (72 atoms): 2,644 s on 32 vCPUs (AMD EPYC).", "PBEsol relaxation and displacements, in VASP, in the small cell (72 atoms): 455 s on 16 vCPUs (AMD EPYC).", "RPBE relaxation and displacements, in VASP, in the small cell (72 atoms): 453 s on 16 vCPUs (AMD EPYC).", "r²SCAN single point at another spin, in VASP, in the small cell (72 atoms): 255 s on 16 vCPUs (AMD EPYC)."]}